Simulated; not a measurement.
{"formula": "RuSn2", "space_group": "I4/mcm", "property": "Mössbauer parameters", "of": {"nucleus": "119Sn"}, "method": {"name": "r²SCAN", "program": "dft", "known_error": "In our tests its isomer shifts missed 27 measured ones by 0.12 mm/s on average, and its splittings were typically a quarter off, and too large for tin(II)."}, "notes": ["The parameters are for atoms at rest. The splitting has the sign of eQVzz, for the excited nucleus's tabulated quadrupole moment Q of −132 mb (Stone, IAEA, INDC(NDS)-0833, 2021).", "The isomer shift is against CaSnO₃ or SnO₂, from the density at the nucleus by a straight line that is fitted to measured shifts. How well it ranks similar crystals hasn't been tested.", "Spin–orbit coupling is left out, which can move the gradients at and beside Sn. In our tests it moved some heavy elements' by next to nothing, and Bi's in Bi₂Se₃ by over half."], "values": {"sites": {"Sn": {"isomer_shift_mm_per_s": 1.93, "quadrupole_splitting_mm_per_s": 1.0, "Vzz_1e21_V_per_m2": -11.9, "asymmetry": 0.3, "Vzz_axis": "at right angles to c"}}}, "structure": {"cell": {"a": 6.378, "c": 5.774}, "sites": [["Ru", "4a", 0, 0, 0.25], ["Sn", "8h", 0.1632, 0.6632, 0]], "relaxed_in": "r²SCAN", "starting_structure": "a calculated one from the Materials Project"}, "ground_state": {"method": "r²SCAN", "program": "dft", "energy_above_hull_meV_per_atom": 68, "magnetic_order": "none"}, "notes_on_the_results": {"notes": ["By Löwdin's projections, Sn's valence shell holds 1.40 s and 2.50 p electrons, of which the p orbital along the axis of Vzz holds 0.91 electrons, and the two across it 0.80 each on average. These counts move charge from anions to cations, so they compare only between sites with like neighbours, and to about 0.03 electron. So small an imbalance says little about the gradient. In a few test crystals an s electron was worth about +3.6 mm/s of shift, and a p electron −0.4."]}, "run_times": {"this_property": ["r²SCAN single point with electric field gradients (6 atoms, 15×15×15 k-mesh): 7 s on 16 vCPUs (AMD EPYC).", "r²SCAN single point with electric field gradients (6 atoms, 12×12×12 k-mesh): 17 s on 4 vCPUs (AMD EPYC).", "r²SCAN single point (6 atoms, 9×9×9 k-mesh): 12 s on 4 vCPUs (AMD EPYC).", "Together these used 3.8 vCPU-minutes."]}}